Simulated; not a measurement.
{"series": "the step X–H + NH₃ → X–NH₂ + H₂ (X is the site's own atom), at the dangling bonds in a stack of Al₂O₃ on Si(001)", "what_changes": "the site", "about": "These values are gathered from the members' own records, and the series may have further members that aren't given here. A pair of members is compared in the methods that have both. The methods disagree on it if two put it in opposite orders, each by more than any stated margin, and it's otherwise too close to tell if one is within that margin. Signs are counted likewise. A percentage is null where the mean size is within the margin. Agreement between methods doesn't show that they're right.", "quantities": [{"quantity": "the barrier from the start, in eV", "methods_and_checks": ["Plane-wave PAW DFT, with waves that fade out about a cutoff of 510 eV and end at 561, the one k-point (¼, ¼, ¼) and 0.01 eV of Gaussian smearing. A learned potential proposed each route, and r²SCAN and HSE06 each relaxed its ends and its elastic band, unless a member's note says otherwise. The other hybrids are single points on HSE06's path, and the other functionals on r²SCAN's. Each member has its own lowest route, so the partner atoms can differ, as well as what the series changes. A route has a start and an end. Each is this route's own local minimum, with the reactants or the products side by side, and their lowest form can lie well under it. Against 10 measured activation energies of H₂'s reaction with dangling bonds and of the H's loss, with zero-point terms, HSE06 was 0.35 eV off on average (16% of their size). That missed our marks, but beat predicting no change between like cases. The others' mean misses were: HISS 0.36 eV (17%), r²SCAN 0.39 eV (18%). At the Si and Ge of a channel, its barriers counted from H₂ in the gas were on average 0.33 eV too low (21%), and its energies to free an H atom 0.48 eV too high (18%). Some of the measured barriers count from H₂ dissolved in the oxide, which could move that first error by 0.1 eV (6%) either way. Those are all in Si, SiGe, SiC or SiO₂, and no other material's, passivant's or step's energy was checked. On Al₂O₃ on Si(001): The disorder of so small a cell leaves a built-in field of about 0.7 V/nm in the film, in HSE06, which shifts its levels with depth."], "members": [{"member": "a dangling bond on Si, backed by three Si, at H108, 0.9 Å into the Si from interface 1, the upper (001) face of Si under Al₂O₃", "note": "In HSE06 and r²SCAN the program warned that an end may lie above its minimum, which would make the barrier from it too low. In HSE06 the path passes a well of at least 0.26 eV, so it is more than one step, and only one of its tops was climbed. In HSE06 the path dips at least 0.21 eV under its start on that side of the top, so the barrier from that dip is higher. In r²SCAN the path passes a well of at least 0.30 eV, so it is more than one step, and only one of its tops was climbed. In r²SCAN the path dips at least 0.18 eV under its start on that side of the top, so the barrier from that dip is higher.", "HSE06": 0.91, "HISS": 1.0, "r²SCAN": 0.91, "r²SCAN+rVV10": 0.93, "RPBE": 0.95}, {"member": "a dangling bond on Si, backed by two Si and one O, at H114, 0.6 Å into the Si from interface 1, the upper (001) face of Si under Al₂O₃", "note": "In HSE06 and r²SCAN the step between the relaxed ends differs from its name, as Si98–N257 also breaks. In r²SCAN another route's end, with the products placed otherwise, lies 0.51 eV under this one's, so the barrier from there is that much higher. The two paths differ in whether Al132–O186 changes, so some of the functionals' spread may come from that.", "HSE06": 1.05, "HISS": 1.18, "r²SCAN": 1.02, "r²SCAN+rVV10": 1.0, "RPBE": 0.88}], "agreement": {"margin": 0.05, "all methods": {"on_each_member's_sign": {"agree": 2, "disagree": 0}, "on_each_pair's_order": {"agree": 0, "disagree": 1}}, "HISS against HSE06": {"on_each_member's_sign": {"agree": 2, "disagree": 0}, "on_each_pair's_order": {"agree": 1, "disagree": 0}, "mean_difference": 0.11, "mean_absolute_difference_as_percent_of_the_mean_size": 11.2, "mean_absolute_difference_in_changes_between_members_as_percent_of_their_mean_size": 28.6}, "r²SCAN against HSE06": {"on_each_member's_sign": {"agree": 2, "disagree": 0}, "on_each_pair's_order": {"agree": 1, "disagree": 0}, "mean_difference": -0.015, "mean_absolute_difference_as_percent_of_the_mean_size": 1.5, "mean_absolute_difference_in_changes_between_members_as_percent_of_their_mean_size": 21.4}, "r²SCAN+rVV10 against HSE06": {"on_each_member's_sign": {"agree": 2, "disagree": 0}, "on_each_pair's_order": {"agree": 1, "disagree": 0}, "mean_difference": -0.015, "mean_absolute_difference_as_percent_of_the_mean_size": 3.6, "mean_absolute_difference_in_changes_between_members_as_percent_of_their_mean_size": 50.0}, "RPBE against HSE06": {"on_each_member's_sign": {"agree": 2, "disagree": 0}, "on_each_pair's_order": {"agree": 0, "disagree": 1}, "mean_difference": -0.065, "mean_absolute_difference_as_percent_of_the_mean_size": 10.7, "mean_absolute_difference_in_changes_between_members_as_percent_of_their_mean_size": 150.0}}}, {"quantity": "the reverse barrier, in eV", "methods_and_checks": ["Plane-wave PAW DFT, with waves that fade out about a cutoff of 510 eV and end at 561, the one k-point (¼, ¼, ¼) and 0.01 eV of Gaussian smearing. A learned potential proposed each route, and r²SCAN and HSE06 each relaxed its ends and its elastic band, unless a member's note says otherwise. The other hybrids are single points on HSE06's path, and the other functionals on r²SCAN's. Each member has its own lowest route, so the partner atoms can differ, as well as what the series changes. A route has a start and an end. Each is this route's own local minimum, with the reactants or the products side by side, and their lowest form can lie well under it. Against 10 measured activation energies of H₂'s reaction with dangling bonds and of the H's loss, with zero-point terms, HSE06 was 0.35 eV off on average (16% of their size). That missed our marks, but beat predicting no change between like cases. The others' mean misses were: HISS 0.36 eV (17%), r²SCAN 0.39 eV (18%). At the Si and Ge of a channel, its barriers counted from H₂ in the gas were on average 0.33 eV too low (21%), and its energies to free an H atom 0.48 eV too high (18%). Some of the measured barriers count from H₂ dissolved in the oxide, which could move that first error by 0.1 eV (6%) either way. Those are all in Si, SiGe, SiC or SiO₂, and no other material's, passivant's or step's energy was checked. On Al₂O₃ on Si(001): The disorder of so small a cell leaves a built-in field of about 0.7 V/nm in the film, in HSE06, which shifts its levels with depth."], "members": [{"member": "a dangling bond on Si, backed by three Si, at H108, 0.9 Å into the Si from interface 1, the upper (001) face of Si under Al₂O₃", "note": "In HSE06 and r²SCAN the program warned that an end may lie above its minimum, which would make the barrier from it too low. In HSE06 the path passes a well of at least 0.26 eV, so it is more than one step, and only one of its tops was climbed. In HSE06 the path dips at least 0.21 eV under its start on that side of the top, so the barrier from that dip is higher. In r²SCAN the path passes a well of at least 0.30 eV, so it is more than one step, and only one of its tops was climbed. In r²SCAN the path dips at least 0.18 eV under its start on that side of the top, so the barrier from that dip is higher.", "HSE06": 1.53, "HISS": 1.64, "r²SCAN": 1.51, "r²SCAN+rVV10": 1.51, "RPBE": 1.49}, {"member": "a dangling bond on Si, backed by two Si and one O, at H114, 0.6 Å into the Si from interface 1, the upper (001) face of Si under Al₂O₃", "note": "In HSE06 and r²SCAN the step between the relaxed ends differs from its name, as Si98–N257 also breaks. In r²SCAN another route's end, with the products placed otherwise, lies 0.51 eV under this one's, so the barrier from there is that much higher. The two paths differ in whether Al132–O186 changes, so some of the functionals' spread may come from that.", "HSE06": 0.47, "HISS": 0.59, "r²SCAN": 0.53, "r²SCAN+rVV10": 0.53, "RPBE": 0.45}], "agreement": {"margin": 0.05, "all methods": {"on_each_member's_sign": {"agree": 2, "disagree": 0}, "on_each_pair's_order": {"agree": 1, "disagree": 0}}, "HISS against HSE06": {"on_each_member's_sign": {"agree": 2, "disagree": 0}, "on_each_pair's_order": {"agree": 1, "disagree": 0}, "mean_difference": 0.115, "mean_absolute_difference_as_percent_of_the_mean_size": 11.5, "mean_absolute_difference_in_changes_between_members_as_percent_of_their_mean_size": 0.9}, "r²SCAN against HSE06": {"on_each_member's_sign": {"agree": 2, "disagree": 0}, "on_each_pair's_order": {"agree": 1, "disagree": 0}, "mean_difference": 0.02, "mean_absolute_difference_as_percent_of_the_mean_size": 4.0, "mean_absolute_difference_in_changes_between_members_as_percent_of_their_mean_size": 7.5}, "r²SCAN+rVV10 against HSE06": {"on_each_member's_sign": {"agree": 2, "disagree": 0}, "on_each_pair's_order": {"agree": 1, "disagree": 0}, "mean_difference": 0.02, "mean_absolute_difference_as_percent_of_the_mean_size": 4.0, "mean_absolute_difference_in_changes_between_members_as_percent_of_their_mean_size": 7.5}, "RPBE against HSE06": {"on_each_member's_sign": {"agree": 2, "disagree": 0}, "on_each_pair's_order": {"agree": 1, "disagree": 0}, "mean_difference": -0.03, "mean_absolute_difference_as_percent_of_the_mean_size": 3.0, "mean_absolute_difference_in_changes_between_members_as_percent_of_their_mean_size": 1.9}}}, {"quantity": "the reaction energy, in eV", "methods_and_checks": ["Plane-wave PAW DFT, with waves that fade out about a cutoff of 510 eV and end at 561, the one k-point (¼, ¼, ¼) and 0.01 eV of Gaussian smearing. A learned potential proposed each route, and r²SCAN and HSE06 each relaxed its ends and its elastic band, unless a member's note says otherwise. The other hybrids are single points on HSE06's path, and the other functionals on r²SCAN's. Each member has its own lowest route, so the partner atoms can differ, as well as what the series changes. A route has a start and an end. Each is this route's own local minimum, with the reactants or the products side by side, and their lowest form can lie well under it. Against 10 measured activation energies of H₂'s reaction with dangling bonds and of the H's loss, with zero-point terms, HSE06 was 0.35 eV off on average (16% of their size). That missed our marks, but beat predicting no change between like cases. The others' mean misses were: HISS 0.36 eV (17%), r²SCAN 0.39 eV (18%). At the Si and Ge of a channel, its barriers counted from H₂ in the gas were on average 0.33 eV too low (21%), and its energies to free an H atom 0.48 eV too high (18%). Some of the measured barriers count from H₂ dissolved in the oxide, which could move that first error by 0.1 eV (6%) either way. Those are all in Si, SiGe, SiC or SiO₂, and no other material's, passivant's or step's energy was checked. On Al₂O₃ on Si(001): The disorder of so small a cell leaves a built-in field of about 0.7 V/nm in the film, in HSE06, which shifts its levels with depth."], "members": [{"member": "a dangling bond on Si, backed by three Si, at H108, 0.9 Å into the Si from interface 1, the upper (001) face of Si under Al₂O₃", "note": "In HSE06 and r²SCAN the program warned that an end may lie above its minimum, which would make the barrier from it too low. In HSE06 the path passes a well of at least 0.26 eV, so it is more than one step, and only one of its tops was climbed. In HSE06 the path dips at least 0.21 eV under its start on that side of the top, so the barrier from that dip is higher. In r²SCAN the path passes a well of at least 0.30 eV, so it is more than one step, and only one of its tops was climbed. In r²SCAN the path dips at least 0.18 eV under its start on that side of the top, so the barrier from that dip is higher.", "HSE06": -0.62, "HISS": -0.64, "r²SCAN": -0.6, "r²SCAN+rVV10": -0.58, "RPBE": -0.54}, {"member": "a dangling bond on Si, backed by two Si and one O, at H114, 0.6 Å into the Si from interface 1, the upper (001) face of Si under Al₂O₃", "note": "In HSE06 and r²SCAN the step between the relaxed ends differs from its name, as Si98–N257 also breaks. In r²SCAN another route's end, with the products placed otherwise, lies 0.51 eV under this one's, so the barrier from there is that much higher. The two paths differ in whether Al132–O186 changes, so some of the functionals' spread may come from that.", "HSE06": 0.59, "HISS": 0.59, "r²SCAN": 0.49, "r²SCAN+rVV10": 0.48, "RPBE": 0.43}], "agreement": {"margin": 0.05, "all methods": {"on_each_member's_sign": {"agree": 2, "disagree": 0}, "on_each_pair's_order": {"agree": 1, "disagree": 0}}, "HISS against HSE06": {"on_each_member's_sign": {"agree": 2, "disagree": 0}, "on_each_pair's_order": {"agree": 1, "disagree": 0}, "mean_difference": -0.01, "mean_absolute_difference_as_percent_of_the_mean_size": 1.7, "mean_absolute_difference_in_changes_between_members_as_percent_of_their_mean_size": 1.7}, "r²SCAN against HSE06": {"on_each_member's_sign": {"agree": 2, "disagree": 0}, "on_each_pair's_order": {"agree": 1, "disagree": 0}, "mean_difference": -0.04, "mean_absolute_difference_as_percent_of_the_mean_size": 9.9, "mean_absolute_difference_in_changes_between_members_as_percent_of_their_mean_size": 9.9}, "r²SCAN+rVV10 against HSE06": {"on_each_member's_sign": {"agree": 2, "disagree": 0}, "on_each_pair's_order": {"agree": 1, "disagree": 0}, "mean_difference": -0.035, "mean_absolute_difference_as_percent_of_the_mean_size": 12.4, "mean_absolute_difference_in_changes_between_members_as_percent_of_their_mean_size": 12.4}, "RPBE against HSE06": {"on_each_member's_sign": {"agree": 2, "disagree": 0}, "on_each_pair's_order": {"agree": 1, "disagree": 0}, "mean_difference": -0.04, "mean_absolute_difference_as_percent_of_the_mean_size": 19.8, "mean_absolute_difference_in_changes_between_members_as_percent_of_their_mean_size": 19.8}}}, {"quantity": "the top's height over the separated reactants, with the site neutral, any molecule in the gas and any carrier at the band edge of Si, in eV", "methods_and_checks": ["Plane-wave PAW DFT, with waves that fade out about a cutoff of 510 eV and end at 561, the one k-point (¼, ¼, ¼) and 0.01 eV of Gaussian smearing. A learned potential proposed each route, and r²SCAN and HSE06 each relaxed its ends and its elastic band, unless a member's note says otherwise. The other hybrids are single points on HSE06's path, and the other functionals on r²SCAN's. Each member has its own lowest route, so the partner atoms can differ, as well as what the series changes. A route has a start and an end. Each is this route's own local minimum, with the reactants or the products side by side, and their lowest form can lie well under it. Against 10 measured activation energies of H₂'s reaction with dangling bonds and of the H's loss, with zero-point terms, HSE06 was 0.35 eV off on average (16% of their size). That missed our marks, but beat predicting no change between like cases. The others' mean misses were: HISS 0.36 eV (17%), r²SCAN 0.39 eV (18%). At the Si and Ge of a channel, its barriers counted from H₂ in the gas were on average 0.33 eV too low (21%), and its energies to free an H atom 0.48 eV too high (18%). Some of the measured barriers count from H₂ dissolved in the oxide, which could move that first error by 0.1 eV (6%) either way. Those are all in Si, SiGe, SiC or SiO₂, and no other material's, passivant's or step's energy was checked. On Al₂O₃ on Si(001): The disorder of so small a cell leaves a built-in field of about 0.7 V/nm in the film, in HSE06, which shifts its levels with depth."], "members": [{"member": "a dangling bond on Si, backed by three Si, at H108, 0.9 Å into the Si from interface 1, the upper (001) face of Si under Al₂O₃", "note": "In HSE06 and r²SCAN the program warned that an end may lie above its minimum, which would make the barrier from it too low. In HSE06 the path passes a well of at least 0.26 eV, so it is more than one step, and only one of its tops was climbed. In HSE06 the path dips at least 0.21 eV under its start on that side of the top, so the barrier from that dip is higher. In r²SCAN the path passes a well of at least 0.30 eV, so it is more than one step, and only one of its tops was climbed. In r²SCAN the path dips at least 0.18 eV under its start on that side of the top, so the barrier from that dip is higher.", "HSE06": 1.87, "HISS": 1.91, "r²SCAN": 1.64, "r²SCAN+rVV10": 1.37, "RPBE": 2.49}, {"member": "a dangling bond on Si, backed by two Si and one O, at H114, 0.6 Å into the Si from interface 1, the upper (001) face of Si under Al₂O₃", "note": "In HSE06 and r²SCAN the step between the relaxed ends differs from its name, as Si98–N257 also breaks. In r²SCAN another route's end, with the products placed otherwise, lies 0.51 eV under this one's, so the barrier from there is that much higher. The two paths differ in whether Al132–O186 changes, so some of the functionals' spread may come from that.", "HSE06": 1.43, "HISS": 1.5, "r²SCAN": 1.2, "r²SCAN+rVV10": 0.9, "RPBE": 1.91}], "agreement": {"margin": 0.05, "all methods": {"on_each_member's_sign": {"agree": 2, "disagree": 0}, "on_each_pair's_order": {"agree": 1, "disagree": 0}}, "HISS against HSE06": {"on_each_member's_sign": {"agree": 2, "disagree": 0}, "on_each_pair's_order": {"agree": 1, "disagree": 0}, "mean_difference": 0.055, "mean_absolute_difference_as_percent_of_the_mean_size": 3.3, "mean_absolute_difference_in_changes_between_members_as_percent_of_their_mean_size": 6.8}, "r²SCAN against HSE06": {"on_each_member's_sign": {"agree": 2, "disagree": 0}, "on_each_pair's_order": {"agree": 1, "disagree": 0}, "mean_difference": -0.23, "mean_absolute_difference_as_percent_of_the_mean_size": 13.9, "mean_absolute_difference_in_changes_between_members_as_percent_of_their_mean_size": 0.0}, "r²SCAN+rVV10 against HSE06": {"on_each_member's_sign": {"agree": 2, "disagree": 0}, "on_each_pair's_order": {"agree": 1, "disagree": 0}, "mean_difference": -0.515, "mean_absolute_difference_as_percent_of_the_mean_size": 31.2, "mean_absolute_difference_in_changes_between_members_as_percent_of_their_mean_size": 6.8}, "RPBE against HSE06": {"on_each_member's_sign": {"agree": 2, "disagree": 0}, "on_each_pair's_order": {"agree": 1, "disagree": 0}, "mean_difference": 0.55, "mean_absolute_difference_as_percent_of_the_mean_size": 33.3, "mean_absolute_difference_in_changes_between_members_as_percent_of_their_mean_size": 31.8}}}]}